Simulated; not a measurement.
{"capacitor": "A film of wurtzite Al₀.₆₇Sc₀.₃₃N (0001), 8 cation planes thick, at the polar bulk's lattice, between Mo(110) electrodes, with 1 N added for each outermost cation at the top face", "model": "It's a periodic stack at 0 K, which starts as one domain with abrupt, coherent interfaces, though the search may move their outermost anions. One slab of the electrode joins the film's top to the next image's bottom, which shorts the capacitor. The cell's area is 82.9 Å², each plane has 9 of the film's cations, and the electrodes are strained onto it. The alloy is one ordered arrangement, with the same composition in every layer, and its rarer cations in zigzag chains of neighbours across the film, so its gap can differ from a random alloy's. Unless a change is named, the film starts stoichiometric, in whole bilayers. Polarisation is counted from the flat, layered form's, so it points to the metal-polar face.", "method": "Plane-wave PAW DFT in VASP 6.6.1 at 520 eV, with 3 irreducible k-points, Gaussian smearing of 0.15 eV and no spin. For each face the learned potential PET-MAD proposed structures, from a basin-hopping search of the registry and the outermost atoms' places, at one orientation of the electrode. Where it found several low ones, they were ranked by three DFT steps each, in a film of 6 cation planes whose middle was held as in the bulk. The whole stack's atoms and its third cell vector were then relaxed in r²SCAN+rVV10, with PET-MAD proposing the steps. Every other method is a single point on that structure. A barrier is the distance from the Fermi level to the film's band edge, extrapolated to its outermost cations along the straight line of the electrostatic potential at its middle's atoms, whose slope is the field. In a polar (001) fluorite that line is fitted with a tail from each face, which falls to 31% a plane, so its field is the one that the middle would have without the faces' distortions. r²SCAN+rVV10's edges are those of a crystal that repeats the film's middle, on a Γ-centred mesh and without spin–orbit coupling. Each other method's edges are those, moved by its difference from r²SCAN+rVV10 in the bulk. r²SCAN+rVV10, PBEsol, LDA and RPBE, whose gaps are too small, are each self-consistent in the whole stack, as is TASK, whose gap is wider. The values with HSE06's edges keep r²SCAN+rVV10's potential and Fermi level in the stack. The polarisation is the Berry phase of the crystal that repeats the middle, and the displacement field adds the electrons' response to the film's field, by PBEsol's optical permittivity. A layer's offset is null where it lacks a fifth or more of the bulk's anions. A contact is a pair within 1.2 times the sum of its covalent radii, and isn't a bond where anions lie between two metals.", "known_errors": "These ideal interfaces miss our marks against measured ones, which are rough, oxidised and full of defects. Our 52 barriers with HSE06's edges are a mean of 0.6 eV (28%) off, counting three that we couldn't calculate as wholly wrong, and their changes between electrodes 0.47 eV (94%), with 71% of signs right. In GaN the Fermi level always came out too near the valence band, by up to 1.2 eV. In our own tests, HSE06 in the whole stack differed from its edges alone by a mean of 0.15 eV, and by up to 0.7 (25%). An electrode twice as thick moved two stacks' barriers by up to 0.07 eV (3%), and Quantum ESPRESSO matched VASP's PBEsol barriers to a mean of 0.01 eV (under 1%). The barriers' changes on switching also miss our mark. Eight are a mean of 0.7 eV (130%) from measured ones, which is worse than guessing no change. SrRuO₃'s screening length on BaTiO₃ is 2.1 and 3.4 times two measured ones. An electrode twice as thick moved two stacks' changes by 0.05 eV (14 and 10%). The four built-in voltages that we checked against measurements were a mean of 1.3 V (about 190%) off, and two had the wrong sign. These energies have no measured values to be checked against. Faces of nearly the same energy can have very different barriers, and the search can miss a lower one. Between HfO₂, Hf₀.₅Zr₀.₅O₂ and ZrO₂ on one electrode, beyond the usual shift between those films, 30% of the barriers differed by over 0.25 eV (14% of their mean), and the worst by 2.5 eV, which can reverse the change on switching. So such a difference may come from the face that was found, and not from the film or electrode.", "numerical_checks": {"polarised_upwards": "The relaxation took 8 DFT points, and left a largest force of 0.026 eV/Å. A single point with spin ended with no moment over 0.05 µB. A finer k-mesh moves PBEsol's barriers by up to 0.001 eV (0.1% of its gap), and the voltage across the film from 0.868 to 0.869 V (by 0%).", "polarised_downwards": "The relaxation took 9 DFT points, and left a largest force of 0.021 eV/Å. A single point with spin ended with no moment over 0.05 µB. A finer k-mesh moves PBEsol's barriers by up to 0.005 eV (0.2% of its gap), and the voltage across the film from 0.752 to 0.744 V (by 1%)."}, "the_film's_bulk": {"lattice": "stress-free", "atoms_in_its_cell": 12, "that_cell's_r²SCAN+rVV10_edges_A": [5.636, 5.657, 4.96], "angles_deg": [90.0, 90.0, 119.9], "gaps_eV": {"r²SCAN+rVV10": 3.28, "PBEsol": 2.8, "LDA": 2.75, "RPBE": 2.94, "TASK": 3.93, "HSE06": 4.2}, "the_polar_phase's_r²SCAN+rVV10_polarisation_across_the_film_uC_per_cm2": 106.3, "its_PBEsol_optical_permittivity": 5.7}, "the_electrodes": {"crystal": "bcc Mo", "face": "Mo(110)", "r²SCAN+rVV10_bulk_a_b_c_A": [3.14, 3.14, 3.14], "principal_strains_to_fit_the_film_percent": [3.6, -4.3], "atomic_planes": 5, "atoms_in_its_first_plane": {"Mo": 12}}, "on_switching": {"about": "Each polarity has its own lowest interfaces, so these include any change in their bonding or registry, which a real electrode may not follow. The effective screening length is ε₀ times the barrier's change over the displacement field's, and is negative where that bonding outweighs the imperfect screening.", "the_bottom_electrode": {"electron_barrier_with_the_polarisation_pointing_away_less_towards_it_eV": {"r²SCAN+rVV10": -0.19, "PBEsol": -0.16, "LDA": -0.15, "RPBE": -0.17, "TASK": -0.22, "the_methods_agree_in_sign": "yes", "PBEsol_on_a_finer_k-mesh": -0.17}, "r²SCAN+rVV10_effective_screening_length_A": -0.008}, "the_top_electrode": {"electron_barrier_with_the_polarisation_pointing_away_less_towards_it_eV": {"r²SCAN+rVV10": 0.07, "PBEsol": 0.05, "LDA": 0.04, "RPBE": 0.07, "TASK": 0.1, "the_methods_agree_in_sign": "too close to tell", "PBEsol_on_a_finer_k-mesh": 0.04}, "r²SCAN+rVV10_effective_screening_length_A": 0.003}, "built-in_voltage_as_the_top's_electron_barrier_less_the_bottom's_interpolated_to_no_displacement_field_V": {"r²SCAN+rVV10": 0.87, "PBEsol": 0.81, "LDA": 0.81, "RPBE": 0.81, "TASK": 0.98, "the_methods_agree_in_sign": "yes"}, "mean_of_the_two_electron_barriers_upwards_less_downwards_eV": {"r²SCAN+rVV10": -0.13, "PBEsol": -0.1, "LDA": -0.09, "RPBE": -0.12, "TASK": -0.16, "the_methods_agree_in_sign": "yes"}, "energy_polarised_upwards_less_downwards_J_per_m2": {"r²SCAN+rVV10": -1.93, "PBEsol": -1.82, "LDA": -1.8, "RPBE": -1.78, "the_methods_agree_in_sign": "yes", "PBEsol_on_a_finer_k-mesh": -1.79}, "r²SCAN+rVV10_voltage_on_the_top_electrode_that_would_make_both_equally_stable_to_first_order_V": 0.9}, "what_the_change_does": {"about": "These are against the same capacitor with no change. The changed face was searched afresh, so they include any change in its reconstruction or registry, which can outweigh a small change's own effect. The N comes from N₂ at 0 K, with no zero-point energy or correction of the molecule's binding.", "without_the_change": "It stays polar, with 103% of the bulk's polarisation across its middle.", "polarised_upwards": {"outcome": "It stays polar, with 105% of the bulk's polarisation across its middle.", "shift_of_the_top's_electron_barrier_eV": {"r²SCAN+rVV10": 0.63, "PBEsol": 0.59, "LDA": 0.6, "RPBE": 0.58, "TASK": 0.72, "the_methods_agree_in_sign": "yes"}, "energy_of_the_change_eV_for_each_atom_added": {"r²SCAN+rVV10": -1.85, "PBEsol": -1.76, "LDA": -2.14, "RPBE": -1.16, "the_methods_agree_in_sign": "yes", "PBEsol_on_a_finer_k-mesh": -1.76}}, "polarised_downwards": {"outcome": "It stays polar, with 96% of the bulk's polarisation across its middle.", "shift_of_the_top's_electron_barrier_eV": {"r²SCAN+rVV10": 1.07, "PBEsol": 0.97, "LDA": 0.97, "RPBE": 1.0, "TASK": 1.22, "the_methods_agree_in_sign": "yes"}, "energy_of_the_change_eV_for_each_atom_added": {"r²SCAN+rVV10": -0.74, "PBEsol": -0.71, "LDA": -1.1, "RPBE": -0.13, "the_methods_agree_in_sign": "yes", "PBEsol_on_a_finer_k-mesh": -0.73}}}, "polarised_upwards": {"outcome": "It stays polar, with 105% of the bulk's polarisation across its middle.", "between_the_outermost_cation_planes_A": 17.48, "barriers_at_the_bottom_and_top_eV": {"HSE06's edges on r²SCAN+rVV10's line-up": {"for_electrons": [1.46, 2.39], "for_holes": [2.86, 1.93]}, "r²SCAN+rVV10": {"for_electrons": [1.12, 2.06], "for_holes": [2.28, 1.35]}, "PBEsol": {"for_electrons": [0.88, 1.75], "for_holes": [2.04, 1.17]}, "LDA": {"for_electrons": [0.85, 1.72], "for_holes": [2.02, 1.15]}, "RPBE": {"for_electrons": [0.98, 1.85], "for_holes": [2.09, 1.22]}, "TASK": {"for_electrons": [1.46, 2.51], "for_holes": [2.59, 1.55]}, "PBEsol_on_a_finer_k-mesh": {"for_electrons": [0.88, 1.75], "for_holes": [2.04, 1.17]}}, "upward_field_in_the_film_MV_per_cm": {"r²SCAN+rVV10": 5.3, "PBEsol": 5.0, "LDA": 5.0, "RPBE": 5.0, "TASK": 6.0}, "r²SCAN+rVV10_in_the_middle": {"upward_polarisation_of_its_structure_at_no_field_uC_per_cm2": 111.8, "upward_displacement_field_uC_per_cm2": 114.5, "strain_across_the_film_percent": 0.7}, "r²SCAN+rVV10_cation_planes_from_the_bottom": {"height_A": [0.0, 2.49, 4.98, 7.48, 9.98, 12.47, 14.96, 17.48], "cations'_offset_above_their_layer's_anions_A": [0.56, 0.53, 0.53, 0.54, 0.54, 0.53, 0.53, 0.55], "that_offset_in_the_bulk_A": [0.5, 0.5, 0.5, 0.5, 0.5, 0.5, 0.5, 0.5], "states_at_the_Fermi_level_per_eV_and_cation": [0.04, 0.0038, 0.00049, 5.9e-05, 5.8e-05, 0.00035, 0.0022, 0.015], "cations'_mean_Bader_charge_e": [2.18, 2.22, 2.22, 2.22, 2.22, 2.22, 2.22, 2.23]}, "r²SCAN+rVV10_interfaces": {"bottom": {"outermost_cations_to_the_electrode's_first_plane_A": 2.56, "that_plane's_buckling_A": 0.28, "outermost_non-metals'_heights_beyond_those_cations_A": {"N": [0.21, 0.23, 0.38, 0.46, 0.66, 0.68, 0.69, 0.84, 0.86]}, "contacts_from_the_film_to_the_electrode": [{"pair": "N–Mo", "per_nm2": 19.3, "shortest_and_mean_A": [2.06, 2.32]}, {"pair": "Al–Mo", "per_nm2": 14.5, "shortest_and_mean_A": [2.66, 2.96]}, {"pair": "Sc–Mo", "per_nm2": 15.7, "shortest_and_mean_A": [2.76, 3.29]}], "Bader_charge_of_the_electrode's_nearer_half_e_per_nm2": 3.43, "outermost_non-metals'_mean_Bader_charges_e": {"N": -2.01}, "search": "PET-MAD relaxed 192 structures, and DFT tried 4. In J/m² over the chosen one they had 0.00, 0.31, 0.23, 0.30 in r²SCAN+rVV10, roughly, and 0.00, 0.25, 0.29, 0.30 on PET-MAD."}, "top": {"outermost_cations_to_the_electrode's_first_plane_A": 3.13, "that_plane's_buckling_A": 0.33, "outermost_non-metals'_heights_beyond_those_cations_A": {"N": [-0.65, -0.65, -0.61, -0.59, -0.58, -0.58, -0.47, -0.46, -0.39, 1.77, 1.78, 1.81, 1.83, 1.88, 1.9, 1.92, 1.96, 2.36]}, "contacts_from_the_film_to_the_electrode": [{"pair": "N–Mo", "per_nm2": 33.8, "shortest_and_mean_A": [1.93, 2.07]}, {"pair": "Sc–Mo", "per_nm2": 10.9, "shortest_and_mean_A": [3.25, 3.54]}], "Bader_charge_of_the_electrode's_nearer_half_e_per_nm2": 9.47, "outermost_non-metals'_mean_Bader_charges_e": {"N": -1.8}, "search": "PET-MAD relaxed 192 structures, and DFT tried 4. In J/m² over the chosen one they had 0.11, 0.00, 0.11, 0.30 in r²SCAN+rVV10, roughly, and -0.02, 0.00, 0.01, 0.09 on PET-MAD."}}, "r²SCAN+rVV10_structure": {"formula": "Sc24N81Al48Mo60", "cell_A": [[5.636, 0.0, 0.0], [-2.818, 14.715, 0.0], [1.935, 3.74, 32.091]], "only_these_atoms_are_printed": "those from 0.7 Å inside the outermost cations' planes to 3.7 Å outside", "atoms_x_y_z_A": "Mo -0.58 10.33 -2.72; Mo 4.44 0.42 -2.65; Mo 1.85 7.61 -2.64; Mo 3.88 5.20 -2.61; Mo 0.71 12.56 -2.58; Mo 0.07 2.67 -2.54; Mo -1.11 7.85 -2.52; Mo 2.71 2.82 -2.51; Mo 0.78 5.30 -2.51; Mo 1.68 0.10 -2.50; Mo -2.30 12.57 -2.45; Mo 2.25 9.89 -2.44; N -0.92 11.63 -0.86; N 4.42 1.86 -0.84; N 1.89 12.91 -0.69; N 1.55 3.01 -0.68; N 1.71 6.65 -0.66; N -1.02 7.99 -0.46; N -0.90 4.93 -0.38; N 2.12 9.82 -0.23; N -0.83 14.68 -0.21; Sc 0.02 9.76 -0.08; Sc 5.56 0.06 -0.07; Sc 2.64 4.85 -0.05; Al 0.07 13.05 0.00; Al 2.71 1.65 0.01; Al 2.92 11.48 0.03; Al 2.83 8.09 0.04; Al -0.16 3.25 0.05; Al -0.04 6.54 0.07; N 2.89 8.09 16.83; N 0.09 12.96 16.83; N 2.90 1.77 16.86; N 2.89 11.47 16.88; N 2.69 14.61 16.89; N 0.05 6.71 16.90; N 0.07 3.02 17.01; N 2.59 4.98 17.02; N -0.15 9.85 17.08; Sc -0.93 4.89 17.38; Al 1.87 12.98 17.39; Al -0.96 11.55 17.45; Al -0.98 8.17 17.46; Sc 1.88 0.02 17.48; Al 4.66 1.49 17.49; Al 1.83 6.68 17.49; Al 1.91 3.25 17.51; Sc 1.88 9.75 17.64; N 1.66 7.64 19.25; N 1.80 12.64 19.25; N -1.06 12.33 19.29; N 4.19 0.93 19.31; N -1.17 7.97 19.35; N 2.28 3.34 19.38; N 1.32 0.75 19.39; N -0.56 4.89 19.44; N 1.70 10.15 19.84; Mo 3.19 11.45 20.46; Mo 0.20 8.91 20.46; Mo 0.39 11.56 20.47; Mo 3.03 8.77 20.52; Mo 2.72 1.68 20.60; Mo 1.55 14.00 20.60; Mo 0.86 4.04 20.61; Mo -1.17 13.95 20.63; Mo -0.10 1.61 20.67; Mo -1.02 6.40 20.71; Mo 1.83 6.44 20.79; Mo 3.65 4.07 20.79"}}, "polarised_downwards": {"outcome": "It stays polar, with 96% of the bulk's polarisation across its middle.", "between_the_outermost_cation_planes_A": 17.32, "barriers_at_the_bottom_and_top_eV": {"HSE06's edges on r²SCAN+rVV10's line-up": {"for_electrons": [1.65, 2.47], "for_holes": [2.41, 1.6]}, "r²SCAN+rVV10": {"for_electrons": [1.31, 2.13], "for_holes": [1.84, 1.02]}, "PBEsol": {"for_electrons": [1.05, 1.8], "for_holes": [1.62, 0.87]}, "LDA": {"for_electrons": [1.0, 1.76], "for_holes": [1.62, 0.86]}, "RPBE": {"for_electrons": [1.15, 1.92], "for_holes": [1.66, 0.89]}, "TASK": {"for_electrons": [1.68, 2.61], "for_holes": [2.11, 1.19]}, "PBEsol_on_a_finer_k-mesh": {"for_electrons": [1.05, 1.79], "for_holes": [1.61, 0.87]}}, "upward_field_in_the_film_MV_per_cm": {"r²SCAN+rVV10": 4.7, "PBEsol": 4.3, "LDA": 4.4, "RPBE": 4.4, "TASK": 5.3}, "r²SCAN+rVV10_in_the_middle": {"upward_polarisation_of_its_structure_at_no_field_uC_per_cm2": -101.7, "upward_displacement_field_uC_per_cm2": -99.4, "strain_across_the_film_percent": -0.5}, "r²SCAN+rVV10_cation_planes_from_the_bottom": {"height_A": [0.0, 2.49, 4.96, 7.43, 9.9, 12.37, 14.86, 17.32], "cations'_offset_above_their_layer's_anions_A": [-0.51, -0.47, -0.48, -0.48, -0.48, -0.48, -0.48, -0.43], "that_offset_in_the_bulk_A": [-0.5, -0.5, -0.5, -0.5, -0.5, -0.5, -0.5, -0.5], "states_at_the_Fermi_level_per_eV_and_cation": [0.049, 0.01, 0.0014, 0.00026, 9.3e-05, 0.00024, 0.0027, 0.02], "cations'_mean_Bader_charge_e": [2.05, 2.22, 2.22, 2.23, 2.22, 2.22, 2.23, 2.23]}, "r²SCAN+rVV10_interfaces": {"bottom": {"outermost_cations_to_the_electrode's_first_plane_A": 2.59, "that_plane's_buckling_A": 0.44, "outermost_non-metals'_heights_beyond_those_cations_A": {"N": [-0.58, -0.57, -0.57, -0.55, -0.54, -0.54, -0.49, -0.44, -0.28]}, "contacts_from_the_film_to_the_electrode": [{"pair": "N–Mo", "per_nm2": 1.2, "shortest_and_mean_A": [2.62, 2.62]}, {"pair": "Al–Mo", "per_nm2": 16.9, "shortest_and_mean_A": [2.76, 2.95]}, {"pair": "Sc–Mo", "per_nm2": 15.7, "shortest_and_mean_A": [2.8, 3.44]}], "Bader_charge_of_the_electrode's_nearer_half_e_per_nm2": -3.04, "outermost_non-metals'_mean_Bader_charges_e": {"N": -2.21}, "search": "PET-MAD relaxed 192 structures, and DFT tried 4. In J/m² over the chosen one they had 0.00, 0.04, 0.25, 0.27 in r²SCAN+rVV10, roughly, and 0.00, 0.20, 0.25, 0.26 on PET-MAD."}, "top": {"outermost_cations_to_the_electrode's_first_plane_A": 3.14, "that_plane's_buckling_A": 1.45, "outermost_non-metals'_heights_beyond_those_cations_A": {"N": [-0.01, 0.0, 0.1, 0.51, 0.55, 0.6, 0.61, 0.67, 0.8, 2.35, 2.44, 2.47, 3.46, 3.54, 3.55, 3.68, 3.71, 4.11]}, "contacts_from_the_film_to_the_electrode": [{"pair": "N–Mo", "per_nm2": 57.9, "shortest_and_mean_A": [1.94, 2.09]}, {"pair": "Al–Mo", "per_nm2": 8.4, "shortest_and_mean_A": [2.65, 3.07]}, {"pair": "Sc–Mo", "per_nm2": 10.9, "shortest_and_mean_A": [3.15, 3.38]}], "Bader_charge_of_the_electrode's_nearer_half_e_per_nm2": 15.87, "outermost_non-metals'_mean_Bader_charges_e": {"N": -1.63}, "search": "PET-MAD relaxed 192 structures, and DFT tried 4. In J/m² over the chosen one they had 0.00, 0.00, 0.16, 0.10 in r²SCAN+rVV10, roughly, and 0.00, 0.08, 0.12, 0.15 on PET-MAD."}}, "r²SCAN+rVV10_structure": {"formula": "Sc24N81Al48Mo60", "cell_A": [[5.636, 0.0, 0.0], [-2.818, 14.715, 0.0], [-0.947, -7.368, 32.318]], "only_these_atoms_are_printed": "those from 0.7 Å inside the outermost cations' planes to 3.7 Å outside", "atoms_x_y_z_A": "Mo 3.33 0.07 -2.77; Mo -1.38 9.91 -2.74; Mo -0.43 4.91 -2.67; Mo 4.34 2.44 -2.65; Mo 1.52 2.48 -2.64; Mo 2.40 12.25 -2.58; Mo 3.25 7.51 -2.57; Mo 0.43 7.35 -2.56; Mo 1.37 9.84 -2.53; Mo -0.41 12.38 -2.53; Mo 2.47 4.94 -2.49; Mo 0.49 0.08 -2.33; Al -1.84 13.06 -0.08; Al 3.73 3.32 -0.04; Al 0.95 1.74 -0.04; Al 1.02 11.47 -0.03; Al 3.86 6.58 -0.03; Sc 3.70 0.07 0.01; Al 1.07 8.22 0.03; Sc -1.80 9.87 0.06; Sc 0.91 4.91 0.12; N 0.21 0.03 0.28; N 2.99 4.97 0.44; N -0.05 12.93 0.49; N 0.28 9.84 0.54; N 0.01 6.74 0.54; N 2.87 8.07 0.55; N 2.79 11.64 0.57; N 2.73 1.86 0.57; N -0.12 3.14 0.58; Al 0.09 6.61 17.05; Al 2.96 11.46 17.17; Al 0.17 13.10 17.18; Al -0.03 3.33 17.27; Al 2.85 8.18 17.29; Al 2.83 1.72 17.30; N 3.70 9.80 17.31; N 0.83 4.96 17.32; N 3.71 0.07 17.42; Sc 0.09 9.88 17.47; Sc -2.69 14.70 17.52; Sc 2.85 5.05 17.66; N -1.58 12.82 17.83; N 1.25 11.69 17.87; N 4.09 6.90 17.92; N 1.04 1.94 17.93; N 1.06 7.96 17.99; N 3.85 3.12 18.12; Mo -0.36 7.45 19.52; N -2.07 14.69 19.67; N -0.67 10.84 19.77; N 2.67 5.63 19.79; Mo -1.41 12.74 19.80; Mo 1.25 11.75 19.86; Mo 0.67 1.95 19.91; Mo 3.55 2.86 20.13; N -1.45 8.47 20.78; Mo 3.27 10.29 20.79; Mo 2.35 7.44 20.85; N 0.46 6.31 20.87; N -0.30 3.52 20.87; Mo 1.50 4.49 20.89; Mo 4.29 5.29 20.89; Mo 0.44 9.59 20.95; Mo 2.36 0.38 20.97; Mo 2.23 13.89 20.97; N 4.26 1.12 21.01"}}, "notes_on_the_results": {"doubts": ["With the film polarised downwards, the top electrode's plane 1, counted from the film, rearranged, with atoms 0.7 Å (rms) from its crystal's sites."]}, "run_times": ["r²SCAN+rVV10 relaxation of the film's bulk crystal in VASP (12 atoms): 1,844 s on 32 vCPUs (AMD EPYC).", "r²SCAN+rVV10, PBEsol, LDA, RPBE, TASK band edges of the film's bulk crystal in VASP (12 atoms): 82 s on 32 vCPUs (Intel Xeon).", "HSE06 band edges of the film's bulk crystal in VASP (12 atoms): 927 s on 32 vCPUs (AMD EPYC).", "r²SCAN+rVV10 Berry phases and PBEsol optical permittivity of the film's bulk crystal in VASP (12 atoms): 672 s on 32 vCPUs (AMD EPYC).", "r²SCAN+rVV10 relaxation of an electrode's bulk crystal in VASP (2 atoms): 164 s on 16 vCPUs (AMD EPYC).", "r²SCAN+rVV10 relaxation and single points of a molecule in VASP (2 atoms): 178 s on 16 vCPUs (AMD EPYC).", "search for an interface's structure with the learned potential PET-MAD, 4 runs (132 to 141 atoms): 606 to 813 s each on 32 vCPUs (AMD EPYC).", "first relaxation of a capacitor with the learned potential PET-MAD, 18 runs (168 to 213 atoms): 13 to 29 s each on 8 vCPUs (AMD EPYC, Intel Xeon).", "r²SCAN+rVV10 relaxation of a capacitor in VASP, with steps from PET-MAD, 21 runs (168 to 213 atoms): 2,228 to 6,812 s each on 32 vCPUs (AMD EPYC, Intel Xeon).", "r²SCAN+rVV10 single point of a capacitor in VASP, with Bader charges by critic2, 3 runs (204 to 213 atoms): 1,691 to 2,295 s each on 32 vCPUs (AMD EPYC).", "PBEsol, LDA, RPBE single points of a capacitor in VASP, 3 runs (204 to 213 atoms): 2,003 to 2,381 s each on 32 vCPUs (Intel Xeon).", "PBEsol single point of a capacitor in VASP, 3 runs (204 to 213 atoms): 1,101 to 2,744 s each on 32 vCPUs (AMD EPYC, Intel Xeon).", "r²SCAN+rVV10 single point of a capacitor with spin in VASP, 3 runs (204 to 213 atoms): 2,960 to 4,579 s each on 32 vCPUs (AMD EPYC, Intel Xeon).", "TASK single point of a capacitor in VASP, 3 runs (204 to 213 atoms): 2,117 to 3,550 s each on 32 vCPUs (AMD EPYC, Intel Xeon).", "r²SCAN+rVV10 band edges and Berry phase of a crystal that repeats the film's middle in VASP, 3 runs (12 atoms): 72 to 150 s each on 32 vCPUs (AMD EPYC)."]}